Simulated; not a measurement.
{"step": "BH2Cl* → BH2* + Cl*", "face": "Ni(111)", "about": "Part of a network of reactions for the thermal atomic layer deposition of Ni on itself. The slab was cut from the crystal at rev-vdW-DF2's lattice (a = 3.497 Å), and is 6.1 Å thick, with its lowest 50% of atoms held. It's a magnet in rev-vdW-DF2, with up to 0.7 μB on an atom, and the learned potentials that proposed its structures take no spin. In rev-vdW-DF2's tests of this slab with Cl, CO and an adatom, a finer k-mesh than the energies' moved an energy of adsorption by up to 0.01 eV (0.8%), a wider cell (where the site was the same) by 0.007 eV (0.4%), and more held layers by 0.01 eV (0.6%), where the percentages are of those energies' mean size. r²SCAN+rVV10 makes the clean slab a stronger magnet than rev-vdW-DF2 does (0.81 μB an atom against 0.65), and can stand apart on it: counted from CH₄ and H₂, it puts a C atom 0.48 eV higher, against at most 0.13 on the pure metals without spin.", "method": "Plane-wave PAW DFT in our DFT code. rev-vdW-DF2 made the structures and vibrations, from starts that learned potentials proposed, and r²SCAN+rVV10, optB88-vdW and RPBE are single points on those structures. optB88-vdW is close kin to rev-vdW-DF2, so their agreement shows little, and RPBE has no dispersion, so it binds large fragments too weakly. A star marks what is adsorbed. Each fragment is alone in its cell on a clean face, where a film that grows is crowded and rough. Energies are electronic, with no zero-point energy unless they say so. The slab is Ni64, with its lowest 32 atoms held, in a cell of 0.85 nm² by 22.5 Å, with a dipole correction. Its k-mesh is 2×2 shifted for structures and 3×3 shifted for energies, which are extrapolated from a Gaussian smearing of 0.2 eV. Each energy had a search for lower electronic states. rev-vdW-DF2's also tested for a magnet, and the other methods have spin only where it found one. Wavenumbers are with the slab held still, so by the reduced mass the stretch of a bond to one of its atoms is too low, by up to about half where that atom is much the lighter. Reactants and products are each at their lowest found, and apart, from runs that aren't among those timed here. Free molecules and solids were relaxed in rev-vdW-DF2 too, in cells and meshes of their own, and each method has one cutoff for them and the slab. Atoms count as bonded within 1.22 times the sum of their covalent radii plus 0.1 Å, and hollows of different stacking aren't told apart.", "search": "The learned potential PET-MAD began 18 scans and 40 guesses with the bonds half made, and refined the lowest, which it also tried at 24 other places. Another learned potential climbed from 32 copies of the lowest tops. DFT tried 3 of the lowest paths, and a lower one may exist. Moves between sites and conformers are taken to be faster than the step. One calculator jumped between all these structures, which is the likely cause of any warning on its trajectory's energy.", "known_errors": ["Against 15 barriers of small molecules on Ru, Rh, Ir and NiAl, derived from measurements (three are those of functionals that match molecular beams, one of them RPBE), the mean absolute error was 0.41 eV (46% of the mean size) in rev-vdW-DF2, 0.50 (55%) in r²SCAN+rVV10, 0.35 (39%) in optB88-vdW and 0.16 (18%) in RPBE. On average rev-vdW-DF2 put the 7 from the gas 0.56 eV (77%) too low, the 5 splittings on the surface 0.29 eV (31%) too low and the 3 recombinations 0.28 eV (22%) too high. In rev-vdW-DF2, 29 differences between them of over 0.2 eV (0.87 on average) were 58% off, and 86% had the right sign. So rev-vdW-DF2 missed our pass mark (0.2 eV and 25%, with differences under 50% off and 85% right in sign). RPBE met it. Trends between faces are barely tested. No measured case had a halogen, a precursor or a large ligand, or was on Mo or a silicide.", "A random 162 steps were searched again on PET-MAD alone, about three times as hard and from another seed. In rev-vdW-DF2 its top was over 0.1 eV lower (about 14% of a typical barrier) in 24, and that much higher in 11. Only 10 of the lower ones were converged saddles that lead to the products, and those were at most 0.5 eV lower.", "As a test of the program alone, VASP made r²SCAN+rVV10 single points on the same structures for 1099 steps of smaller fragments without spin. Its barriers differed from our DFT code's by a mean 0.004 eV (0.6% of their mean size), and by at most 0.03."], "outcome": "The top is a saddle that was converged on DFT's forces, with a negative curvature along its mode. DFT relaxations from its two sides gave the structures before and after it. Those could stop at 0.05 eV/Å, so either may be a shelf and no true minimum.", "top_above_the_reactants_eV": {"rev-vdW-DF2": 0.26, "r²SCAN+rVV10": 0.28, "optB88-vdW": 0.26, "RPBE": 0.31, "range": "0.05 eV, 18% of their mean size (0.02 eV without RPBE)"}, "top_above_the_free_molecule_eV": {"rev-vdW-DF2": -1.63, "r²SCAN+rVV10": -1.98, "optB88-vdW": -1.51, "RPBE": -0.74, "range": "1.24 eV, 85% of their mean size (0.47 eV without RPBE)", "signs": "agree"}, "reaction_energy_eV": {"rev-vdW-DF2": -0.34, "r²SCAN+rVV10": -0.34, "optB88-vdW": -0.35, "RPBE": -0.26, "range": "0.09 eV, 28% of their mean size (0.01 eV without RPBE)", "signs": "agree"}, "rates": {"about": "By transition-state theory, at kT/h over the highest in free energy of the top and the two sides, with no tunnelling, diffusion or count of equivalent paths. Where two fragments meet, a constant is per site, and is to be multiplied by both coverages. The adsorbate's atoms vibrate harmonically on a rigid slab, with imaginary modes and those under 50 cm⁻¹ raised to that, which understates the entropy of what is loosely bound.", "°C": [200, 300, 400], "forward": {"rev-vdW-DF2_zero_point_change_to_the_top_eV": -0.02, "rev-vdW-DF2_prefactor_over_the_top_at_300_°C_per_s": "6.5e+12", "log10_rate_constant_per_s": {"rev-vdW-DF2": [10.2, 10.7, 11.1], "r²SCAN+rVV10": [10.1, 10.6, 11.0], "optB88-vdW": [10.3, 10.8, 11.1], "RPBE": [9.7, 10.3, 10.7], "range": [0.6, 0.5, 0.4], "range_without_RPBE": [0.2, 0.2, 0.1]}}, "backward": {"rev-vdW-DF2_zero_point_change_to_the_top_eV": 0.02, "rev-vdW-DF2_prefactor_over_the_top_at_300_°C_per_s": "4.9e+12", "log10_rate_constant_per_s": {"rev-vdW-DF2": [6.0, 7.2, 8.0], "r²SCAN+rVV10": [5.9, 7.1, 7.9], "optB88-vdW": [6.1, 7.2, 8.0], "RPBE": [6.4, 7.5, 8.3], "range": [0.5, 0.4, 0.4], "range_without_RPBE": [0.2, 0.1, 0.1]}}, "from_the_gas": {"about": "Of an ideal gas that is trapped at every collision, and then either leaves or takes this step, on 15 sites a nm².", "collisions_per_site_and_s_at_10_Pa": [12000.0, 11000.0, 9700.0], "log10_chance_per_collision": {"rev-vdW-DF2": [0.0, 0.0, 0.0], "r²SCAN+rVV10": [0.0, 0.0, 0.0], "optB88-vdW": [0.0, 0.0, 0.0], "RPBE": [0.0, 0.0, 0.0], "range": [0.0, 0.0, 0.0], "range_without_RPBE": [0.0, 0.0, 0.0]}}}, "in_rev-vdW-DF2": {"apart": {"BH2Cl*": "B to 3 Ni; H to 1 Ni (×2); Cl to 1 Ni", "BH2*": "B to 3 Ni; H to 1 Ni", "Cl*": "Cl to 3 Ni"}, "along_the_path": {"before": {"eV_against_the_top_on_the_structures_mesh": -0.26, "parting_B1–Cl4_Å": 1.85, "bonded": "B to 3 Ni; H to 1 Ni (×2); Cl to 1 Ni"}, "top": {"eV_against_the_top_on_the_structures_mesh": 0.0, "parting_B1–Cl4_Å": 2.06, "bonded": "B to 3 Ni; H to 1 Ni; Cl to 2 Ni"}, "after": {"eV_against_the_top_on_the_structures_mesh": -0.43, "parting_B1–Cl4_Å": 3.04, "bonded": "B to 3 Ni; H to 1 Ni; Cl to 3 Ni"}}, "at_the_top": {"bonds_to_the_slab_Å": {"B1–Ni(s)": [2.0, 2.13, 2.15], "H2–Ni(s)": [1.62], "Cl4–Ni(s)": [2.28, 2.56]}, "own_bonds_Å": {"B1–H2": 1.32, "B1–H3": 1.21, "B1–Cl4": 2.06}, "bader_charge_e": -0.41, "bader_charges_e": {"B1": 1.01, "H2": -0.41, "H3": -0.53, "Cl4": -0.48}, "work_function_eV": {"clean": 5.33, "with_it": 5.17}, "d_band_centre_of_the_bonded_atoms_when_clean_eV": -1.46, "moment_of_the_cell_μB": {"clean": 41.45, "with_it": 40.89}, "largest_move_of_a_slab_atom_Å": 0.08, "wavenumbers_cm-1": "98i 71 171 267 293 408 550 692 826 1316 1775 2495", "structure_Å": "B1 0.00 0.00 1.55; H2 1.06 0.77 1.67; H3 -0.81 0.27 2.40; Cl4 0.83 -1.81 2.08; Ni(s) -0.19 -1.51 0.06; Ni(s) -1.41 0.63 0.06; Ni(s) 1.10 0.70 0.04; Ni(s) 2.35 -1.52 0.05"}}, "notes": ["No barrier was sought between the gas and its adsorbed state."], "run_times": ["a search for a fragment's poses with the learned potential PET-MAD (68 atoms): 137 s on 16 vCPUs (AMD EPYC).", "a search for a step's saddles with the learned potential PET-MAD (68 atoms): 725 s on 16 vCPUs (AMD EPYC).", "rev-vdW-DF2 search for a saddle and its ends in our DFT code, with the learned potential PET-MAD choosing the steps, 2 runs (68 atoms): 487 to 2,571 s each on 16 vCPUs (AMD EPYC, Intel Xeon).", "rev-vdW-DF2 relaxation of a slab in our DFT code (64 atoms): 78 s on 16 vCPUs (AMD EPYC).", "rev-vdW-DF2 single point on a slab in our DFT code, with a search for lower electronic states, 3 runs (64 to 68 atoms): 145 to 490 s each on 16 vCPUs (AMD EPYC, Intel Xeon).", "r²SCAN+rVV10 single point on a slab in our DFT code, with a search for lower electronic states, 2 runs (64 to 68 atoms): 550 to 1,241 s each on 16 vCPUs (Intel Xeon).", "optB88-vdW single point on a slab in our DFT code, with a search for lower electronic states, 2 runs (64 to 68 atoms): 158 to 217 s each on 16 vCPUs (AMD EPYC).", "RPBE single point on a slab in our DFT code, with a search for lower electronic states, 2 runs (64 to 68 atoms): 309 to 316 s each on 16 vCPUs (Intel Xeon).", "searches for saddles and their ends with a learned potential, and not DFT (68 atoms): 20 s on one shared H100.", "rev-vdW-DF2 force constants of an adsorbate by finite differences in our DFT code (68 atoms): 549 s on 16 vCPUs (AMD EPYC)."]}